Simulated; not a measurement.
{"formula": "YbAgGe", "space_group": "P-62m", "property": "relaxed structure and ground state", "method": {"name": "vdW-DF2", "program": "VASP 6.6.1", "in_general": "The crystal is relaxed with density functional theory in VASP, a plane-wave PAW code, using vdW-DF2, a nonlocal van der Waals functional, with spin. DFT starts from a learned potential's guess (PET-MAD or PET-OMat) where that lies near the starting structure, and from the starting structure too where the guess goes far. A few collinear magnetic orders are tried wherever a moment survives, and the relaxation keeps the starting symmetry unless such an order lowers it. All this is at 0 K, for perfectly ordered crystals, without zero-point energy, spin–orbit coupling or a Hubbard U. VASP gives the energies, forces and stresses, and our own optimiser moves the atoms and the cell, with the stress corrected for the finite cutoff."}, "notes": ["Yb's 4f electrons are in the valence. Functionals often place such levels poorly, and we haven't tested vdW-DF2 on them."], "values": {"volume_Å3_per_atom": 23.57, "density_g_per_cm3": 8.3, "formation_energy_eV_per_atom": -0.399, "band_gap_eV": 0.0, "magnetic_order": "none"}, "structure": {"cell": {"a": 7.647, "c": 4.189}, "sites": [["Yb", "3f", 0.4106, 0, 0], ["Ag", "3g", 0.7384, 0, 0.5], ["Ge", "1a", 0, 0, 0], ["Ge", "2d", "1/3", "2/3", 0.5]], "relaxed_in": "vdW-DF2", "starting_structure": "a measured one from the Crystallography Open Database", "before_relaxation": {"space_group": "P-62m", "cell": {"a": 7.052, "c": 4.139}, "sites": [["Yb", "3f", 0.4184, 0, 0], ["Ag", "3g", 0.7499, 0, 0.5], ["Ge", "1a", 0, 0, 0], ["Ge", "2d", "1/3", "2/3", 0.5]]}}, "measured": ["Measured at an unlisted temperature: a = 7.052 Å and c = 4.139 Å (Zeitschrift für Kristallographie 212, 58, 1997; COD 8103393). The relaxed volume is 19.0% larger. In the measured cell, the relaxed fractional coordinates put every atom within 0.09 Å of its measured place."], "notes_on_the_results": {"notes": ["Relaxed YbAgGe: space group P-62m, 9 atoms in the primitive cell, 23.57 Å³ per atom, 8.30 g/cm³", "Neighbours: Yb has 5 Ge (4 at 3.12 and 1 at 3.14 Å) and 6 Ag (2 at 3.27 and 4 at 3.46 Å). Ag has 4 Ge (2 at 2.86 and 2 at 2.90 Å), 6 Yb (2 at 3.27 and 4 at 3.46 Å) and 2 Ag at 3.46 Å. Ge1 has 6 Ag at 2.90 Å and 3 Yb at 3.14 Å. Ge2 has 3 Ag at 2.86 Å and 6 Yb at 3.12 Å.", "DFT ends in this structure both from the starting structure and from a learned potential's guess.", "Formation energy: −0.399 eV per atom, from fcc Yb (space group Fm-3m), fcc Ag (space group Fm-3m) and Ge (space group Fd-3m).", "Magnetism: no moments. No lower state came from starting with parallel spins.", "Band gap (vdW-DF2): none, so it is a metal. The density of states at the Fermi level, averaged over about 0.1 eV, is 1.11 per eV per atom."]}, "run_times": {"this_calculation": ["VASP, vdW-DF2 single point, 5 runs (9 atoms): from 2.4 min (200 k-points, light settings) to 5.5 min (270 k-points) on 16 vCPUs, summing to 18 min.", "The learned potential PET-OMat, finite-difference Hessian to precondition DFT's relaxation, 4 runs (9 atoms): 10 to 12 s each on 4 vCPUs (AMD EPYC), summing to 44 s.", "VASP, vdW-DF2 relaxation, 4 runs (9 atoms): from 6.0 min (45 k-points, 4 steps) to 58 min (112 k-points, 20 steps) on 16 vCPUs (AMD EPYC), summing to 1.9 h.", "VASP, vdW-DF2 single point with band energies (9 atoms, 250 k-points, bands at 80 k-points): 6.9 min on 16 vCPUs (Intel Xeon).", "Together these used 38 vCPU-hours."]}}